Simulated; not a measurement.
{"material": "P6₃/mmc Cr₂AlC(0001) on Pm-3n V₃Sb(110)", "family": "joints between two conductors", "design": {"substrate": "V3Sb", "film": "Cr2AlC", "fit": 1}, "method": "One abrupt interface between two stoichiometric slabs in vacuum, at 0 K, with the film strained to the substrate. Each crystal was relaxed beforehand in r²SCAN+rVV10 in VASP. The learned potential PET-MAD ranked its faces and endings, and with D3 chose the arrangement, and but for a ferromagnet set the film's thinning and inner displacements and each slab's far face, which DFT holds as they are. r²SCAN+rVV10 in our DFT code (PAW, 480 eV, dipole correction) relaxed up to 6 Å on each side of the interface, and the same atoms of each slab alone, for up to three pairs of endings. The values are those of the pair with the highest work of separation less what its two cuts cost in the potential.", "check_against_measurements": {"summary": "The works were compared with published values for 30 pairs. The 6 pairs of solid elements, whose values rest on estimated surface energies, were 0.27 J/m² off (root mean square), but the 24 of a metal on a carbide, nitride or boride, mostly measured as liquid drops and then raised by 28% (the median by which the solid metals' calculated surface energies exceed their liquids' measured surface tensions), were 1.3 J/m² too high on average, and their differences hardly beat predicting none (1.15 against 1.26 J/m²). The work functions of 41 faces, nearly all of elements, were 0.31 eV off, and 0.11 eV too low on average. Works between other compounds, and the distance, are unchecked. About a fifth of the library was added after this comparison: most of its magnets, ordered alloys and semimetals, every crystal of over 24 atoms, and those with Pr, Nd or a noble gas.", "properties": {"work of separation": {"bar": "missed, with an error in a change of 1.18 J/m², against a bar of 0.45 and 1.44 for predicting no change", "least_change_taken_as_resolved": "1.45 J/m²"}, "contact potential": {"bar": "missed, with an error in a change of 0.41 eV, against a bar of 0.30 and 0.82 for predicting no change", "least_change_taken_as_resolved": "0.45 eV"}}}, "known_limit": "Where a line on other endings gives only their values, their warnings weren't printed. Such an ending may have a field, charge in its bands, next to no gap or rearranged atoms, as about half of those in a test of junctions did.", "warnings": ["Nothing tests whether the two crystals would react, or whether this interface could be grown. Other faces, endings or oxygen contents can give very different values."], "substrate": {"formula": "V3Sb", "space_group": "Pm-3n", "lattice_lengths_A": [4.899, 4.899, 4.899], "face": "(110)", "cells_in_the_ending": 1, "outer_planes_before_relaxing": "V₂, V₂ at 0.9 Å, V₂ at 1.7 Å, Sb₂ at 2.6 Å", "bare_work_function_eV": 3.83}, "film": {"formula": "Cr2AlC", "space_group": "P6_3/mmc", "lattice_lengths_A": [2.824, 2.824, 12.603], "face": "(0001)", "cells_in_the_ending": 1, "outer_planes_before_relaxing": "Cr, C at 1.1 Å, Cr at 2.1 Å", "bare_work_function_eV": 4.74}, "fit": "10 cells of Cr₂AlC(0001) on 2 of V₃Sb(110), with [1-100] along [001], in 67.9 Å² and 144 atoms; the film is strained by +0.1% and −1.9% in the plane and +0.4% along its normal", "values": {"work_of_separation_J_per_m2": 5.21, "shortest_distance_across_A": 2.07, "contact_potential_eV": 0.91}, "standard_errors": {}, "definitions": {"work_of_separation_J_per_m2": "The energy to part the interface into two relaxed slabs, with the film still strained.", "shortest_distance_across_A": "The shortest distance between an atom of the substrate and one of the film.", "contact_potential_eV": "The film's work function less the substrate's, on the bare faces that join."}, "search": ["the learned potential PET-MAD, with D3's dispersion, relaxed 48 placings of 6 pairs of endings, and has a work of separation of 5.81 J/m² for this one", "V₃Sb ends, before relaxing and in one cell of its face, in V₂, V₂ at 0.9 Å, V₂ at 1.7 Å, Sb₂ at 2.6 Å", "Cr₂AlC ends, before relaxing and in one cell of its face, in Cr, C at 1.1 Å, Cr at 2.1 Å"], "other_endings": ["in the same DFT with V₃Sb ending in Sb, V₂ at 0.9 Å, V₂ at 1.7 Å, V₂ at 2.6 Å, which ranks 0.94 J/m² behind: contact potential +0.27 eV and work of separation 4.25 J/m²", "in the same DFT with Cr₂AlC ending in Al, Cr at 2.1 Å, which ranks 1.07 J/m² behind: contact potential +0.66 eV and work of separation 4.12 J/m²"], "bonding": "shortest distance across 2.07 Å (Cr–V, the film's atom first); contacts within 1.17 times their covalent radii and 0.7 Å of both atoms' shortest: Cr–V 39.8 per nm² at 2.07–3.32 Å, C–V 2.9 per nm² at 2.33–2.35 Å", "structure": {"cell_A": [[4.899, 0.0, 0.0], [0.0, 13.855, 0.0], [0.0, 0.0, 38.4]], "symbols": "Sb Sb V V V V V V Sb Sb V V V V V V Sb Sb V V V V V V Sb Sb V V V V V V Sb Sb V V V V V V Sb Sb V V V V V V Sb Sb V V V V V V Sb Sb V V V V V V Al Cr C Cr Al Cr C Cr Al Cr C Cr Al Cr C Cr Al Cr C Cr Al Cr C Cr Al Cr C Cr Al Cr C Cr Al Cr C Cr Al Cr C Cr Al Cr C Cr Al Cr C Cr Al Cr C Cr Al Cr C Cr Al Cr C Cr Al Cr C Cr Al Cr C Cr Al Cr C Cr Al Cr C Cr Al Cr C Cr", "substrate_atoms": 64, "positions_from_the_learned_potential_A": [[0.0, 0.01, 6.6], [2.45, 3.45, 6.61], [2.45, 6.1, 7.52], [4.9, 4.29, 7.51], [1.22, 1.73, 8.4], [3.68, 1.73, 8.4], [2.45, 4.38, 9.18], [4.9, 6.01, 9.17], [4.9, 3.47, 10.09], [2.45, 13.85, 10.09], [2.45, 2.59, 10.93], [0.0, 0.88, 10.93], [1.22, 5.2, 11.8], [3.67, 5.2, 11.8], [2.45, 0.87, 12.66], [0.0, 2.6, 12.66], [0.0, 0.0, 13.53], [2.45, 3.46, 13.53], [2.45, 6.05, 14.37], [0.0, 4.33, 14.38], [1.23, 1.74, 15.26], [3.68, 1.74, 15.26], [2.46, 4.31, 16.14], [4.89, 6.08, 16.1], [0.01, 3.51, 16.96], [2.46, 13.81, 16.93], [2.47, 2.62, 17.93], [0.02, 0.82, 17.92], [1.21, 5.28, 18.82], [3.71, 5.28, 18.82], [2.5, 0.65, 19.41], [0.01, 2.73, 19.45], [0.0, 6.94, 6.6], [2.45, 10.38, 6.61], [2.45, 13.03, 7.52], [4.9, 11.22, 7.51], [1.22, 8.66, 8.4], [3.68, 8.66, 8.4], [2.45, 11.31, 9.18], [4.9, 12.94, 9.17], [4.9, 10.39, 10.09], [2.45, 6.93, 10.09], [2.45, 9.52, 10.93], [0.0, 7.8, 10.93], [1.22, 12.12, 11.8], [3.67, 12.12, 11.8], [2.45, 7.79, 12.66], [0.0, 9.53, 12.66], [0.0, 6.93, 13.53], [2.45, 10.39, 13.53], [2.45, 12.98, 14.37], [4.9, 11.26, 14.36], [1.22, 8.66, 15.22], [3.67, 8.65, 15.22], [2.44, 11.24, 16.09], [0.01, 13.01, 16.12], [4.88, 10.4, 16.91], [2.43, 6.92, 16.92], [2.42, 9.56, 17.87], [4.87, 7.78, 17.87], [1.26, 12.04, 18.79], [3.67, 12.04, 18.8], [2.37, 7.8, 19.42], [4.81, 9.57, 19.41], [0.95, 1.09, 31.8], [0.13, 2.47, 29.62], [4.2, 1.09, 28.55], [0.93, 1.09, 27.46], [0.12, 2.49, 25.45], [0.94, 1.05, 23.46], [4.23, 1.03, 22.41], [0.16, 2.42, 21.45], [0.95, 3.86, 31.8], [0.13, 5.24, 29.62], [4.2, 3.86, 28.55], [0.93, 3.86, 27.46], [0.1, 5.3, 25.37], [0.93, 3.91, 23.42], [4.16, 3.83, 22.32], [0.13, 5.02, 21.07], [3.4, 2.48, 31.8], [2.57, 3.86, 29.62], [1.75, 2.47, 28.55], [3.38, 2.47, 27.46], [2.56, 3.9, 25.43], [3.39, 2.51, 23.47], [1.78, 2.53, 22.43], [2.59, 3.73, 20.93], [0.95, 6.63, 31.8], [0.13, 8.02, 29.62], [4.2, 6.63, 28.55], [0.93, 6.63, 27.46], [0.11, 8.04, 25.24], [0.98, 6.69, 23.09], [4.23, 6.52, 22.09], [0.15, 7.63, 20.69], [3.4, 5.25, 31.8], [2.57, 6.63, 29.62], [1.75, 5.25, 28.55], [3.38, 5.24, 27.46], [2.55, 6.67, 25.3], [3.37, 5.25, 23.3], [1.73, 5.11, 22.21], [2.62, 6.26, 21.02], [0.95, 9.4, 31.8], [0.13, 10.79, 29.62], [4.2, 9.4, 28.55], [0.93, 9.4, 27.46], [0.11, 10.75, 25.3], [0.94, 9.33, 22.88], [4.3, 9.41, 21.66], [0.17, 11.15, 21.0], [3.4, 8.02, 31.8], [2.57, 9.4, 29.62], [1.75, 8.02, 28.55], [3.38, 8.02, 27.46], [2.56, 9.39, 25.23], [3.39, 8.09, 22.88], [1.85, 8.0, 21.66], [2.59, 9.76, 20.69], [0.95, 12.17, 31.8], [0.13, 13.56, 29.62], [4.2, 12.17, 28.55], [0.93, 12.17, 27.46], [0.11, 13.52, 25.42], [0.93, 12.18, 23.28], [4.18, 12.32, 22.19], [0.14, 13.7, 20.89], [3.4, 10.79, 31.8], [2.57, 12.17, 29.62], [1.75, 10.79, 28.55], [3.38, 10.79, 27.46], [2.55, 12.12, 25.37], [3.43, 10.74, 23.08], [1.78, 10.89, 22.08], [2.57, 12.39, 21.05], [3.4, 13.56, 31.8], [2.57, 1.09, 29.62], [1.75, 13.56, 28.55], [3.38, 13.56, 27.46], [2.56, 1.07, 25.45], [3.38, 13.52, 23.39], [1.71, 13.6, 22.28], [2.61, 1.18, 21.42]], "relaxed_positions_A": [[0.0, 0.01, 6.6], [2.45, 3.45, 6.61], [2.45, 6.1, 7.52], [4.9, 4.29, 7.51], [1.22, 1.73, 8.4], [3.68, 1.73, 8.4], [2.45, 4.38, 9.18], [4.9, 6.01, 9.17], [4.9, 3.47, 10.09], [2.45, 13.85, 10.09], [2.45, 2.59, 10.93], [0.0, 0.88, 10.93], [1.22, 5.2, 11.8], [3.67, 5.2, 11.8], [2.45, 0.87, 12.66], [0.0, 2.6, 12.66], [0.0, 0.0, 13.53], [2.45, 3.46, 13.53], [2.45, 6.04, 14.39], [0.0, 4.33, 14.41], [1.22, 1.74, 15.27], [3.68, 1.74, 15.27], [2.46, 4.3, 16.16], [4.91, 6.08, 16.11], [0.01, 3.52, 16.98], [2.46, 13.81, 16.94], [2.44, 2.59, 18.01], [0.01, 0.84, 17.97], [1.23, 5.29, 18.86], [3.74, 5.32, 18.87], [2.44, 0.53, 19.45], [-0.07, 2.82, 19.47], [0.0, 6.94, 6.6], [2.45, 10.38, 6.61], [2.45, 13.03, 7.52], [4.9, 11.22, 7.51], [1.22, 8.66, 8.4], [3.68, 8.66, 8.4], [2.45, 11.31, 9.18], [4.9, 12.94, 9.17], [4.9, 10.39, 10.09], [2.45, 6.93, 10.09], [2.45, 9.52, 10.93], [0.0, 7.8, 10.93], [1.22, 12.12, 11.8], [3.67, 12.12, 11.8], [2.45, 7.79, 12.66], [0.0, 9.53, 12.66], [0.0, 6.93, 13.53], [2.45, 10.39, 13.53], [2.45, 12.98, 14.39], [4.9, 11.28, 14.37], [1.23, 8.65, 15.23], [3.67, 8.65, 15.23], [2.46, 11.24, 16.11], [0.01, 13.0, 16.15], [4.91, 10.39, 16.91], [2.46, 6.91, 16.94], [2.45, 9.54, 17.87], [4.89, 7.78, 17.89], [1.28, 12.0, 18.83], [3.68, 12.01, 18.82], [2.43, 7.79, 19.44], [4.87, 9.58, 19.43], [0.94, 1.1, 31.82], [0.11, 2.48, 29.64], [4.19, 1.1, 28.57], [0.92, 1.1, 27.48], [0.1, 2.49, 25.49], [0.94, 1.06, 23.5], [4.21, 1.06, 22.45], [0.13, 2.45, 21.5], [0.94, 3.87, 31.82], [0.11, 5.25, 29.64], [4.19, 3.87, 28.57], [0.92, 3.87, 27.48], [0.09, 5.34, 25.41], [0.94, 3.9, 23.47], [4.15, 3.84, 22.4], [0.1, 5.04, 21.18], [3.39, 2.49, 31.82], [2.56, 3.87, 29.64], [1.74, 2.48, 28.57], [3.37, 2.48, 27.48], [2.55, 3.92, 25.47], [3.38, 2.5, 23.52], [1.76, 2.52, 22.48], [2.55, 3.79, 21.11], [0.94, 6.64, 31.82], [0.11, 8.02, 29.64], [4.19, 6.64, 28.57], [0.92, 6.64, 27.48], [0.07, 8.05, 25.29], [0.94, 6.74, 23.13], [4.19, 6.54, 22.16], [0.09, 7.68, 20.76], [3.39, 5.26, 31.82], [2.56, 6.64, 29.64], [1.74, 5.25, 28.57], [3.37, 5.25, 27.48], [2.51, 6.7, 25.35], [3.36, 5.27, 23.36], [1.72, 5.16, 22.3], [2.59, 6.31, 21.08], [0.94, 9.41, 31.82], [0.11, 10.8, 29.64], [4.19, 9.41, 28.57], [0.92, 9.41, 27.48], [0.07, 10.74, 25.34], [0.91, 9.33, 22.93], [4.27, 9.41, 21.68], [0.14, 11.12, 21.06], [3.39, 8.03, 31.82], [2.56, 9.41, 29.64], [1.74, 8.03, 28.57], [3.37, 8.02, 27.48], [2.52, 9.39, 25.28], [3.37, 8.11, 22.93], [1.82, 8.01, 21.69], [2.53, 9.73, 20.75], [0.94, 12.18, 31.82], [0.11, 13.57, 29.64], [4.19, 12.18, 28.57], [0.92, 12.18, 27.48], [0.09, 13.51, 25.45], [0.91, 12.17, 23.32], [4.17, 12.29, 22.26], [0.1, 13.66, 21.05], [3.39, 10.8, 31.82], [2.56, 12.18, 29.64], [1.74, 10.8, 28.57], [3.37, 10.8, 27.48], [2.54, 12.1, 25.4], [3.4, 10.7, 23.11], [1.74, 10.88, 22.14], [2.55, 12.38, 21.15], [3.39, 13.57, 31.82], [2.56, 1.1, 29.64], [1.74, 13.57, 28.57], [3.37, 13.57, 27.48], [2.55, 1.07, 25.49], [3.38, 13.54, 23.43], [1.71, 13.61, 22.34], [2.59, 1.18, 21.43]], "largest_force_eV_per_A": 0.038}, "run_times": ["structure search with the learned potential PET-MAD and D3 (144 atoms): 240 s on 16 vCPUs (Intel Xeon).", "r²SCAN+rVV10 relaxation of a slab in our DFT code, 7 runs (64 to 144 atoms): 95 to 1,373 s each on 16 vCPUs (AMD EPYC, Intel Xeon).", "r²SCAN+rVV10 single point of a slab in our DFT code, 7 runs (64 to 144 atoms): 21 to 398 s each on 16 vCPUs (AMD EPYC, Intel Xeon)."]}